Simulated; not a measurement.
{"formula": "YB2", "space_group": "P6/mmm", "property": "relaxed structure and ground state", "method": {"name": "revPBE", "program": "dft", "in_general": "The crystal is relaxed with density functional theory in a plane-wave PAW code, using revPBE, a GGA functional, with spin. DFT starts from a learned potential's guess (PET-MAD or PET-OMat) where that lies near the starting structure, and from the starting structure too where the guess goes far. A few collinear magnetic orders are tried wherever a moment survives, and the relaxation keeps the starting symmetry unless such an order lowers it. All this is at 0 K, for perfectly ordered crystals, without zero-point energy, spin–orbit coupling, a Hubbard U or long-range dispersion forces."}, "structure": {"cell": {"a": 3.31, "c": 3.878}, "sites": [["Y", "1a", 0, 0, 0], ["B", "2d", "1/3", "2/3", 0.5]], "relaxed_in": "revPBE", "starting_structure": "a measured one from the Crystallography Open Database", "before_relaxation": {"space_group": "P6/mmm", "cell": {"a": 3.304, "c": 3.846}, "sites": [["Y", "1a", 0, 0, 0], ["B", "2d", "1/3", "2/3", 0.5]]}}, "values": {"volume_Å3_per_atom": 12.27, "density_g_per_cm3": 4.99, "formation_energy_eV_per_atom": -0.566, "band_gap_eV": 0.0, "magnetic_order": "none"}, "measured": ["Measured at an unlisted temperature: a = 3.304 Å and c = 3.846 Å (High Temperatures-High Pressures 22, 453, 1990; COD 1510853). The relaxed volume is 1.2% larger."], "notes_on_the_results": {"notes": ["Relaxed YB₂: space group P6/mmm, 3 atoms in the primitive cell, 12.27 Å³ per atom, 4.99 g/cm³", "Neighbours: Y has 12 B at 2.72 Å and 6 Y at 3.31 Å. B has 3 B at 1.91 Å and 6 Y at 2.72 Å.", "Formation energy: −0.566 eV per atom, from hcp Y (space group P6_3/mmc) and α-rhombohedral B (space group R-3m).", "Magnetism: no moments. No lower state came from starting with parallel spins.", "Band gap (revPBE): none, so it is a metal. The density of states at the Fermi level, averaged over about 0.1 eV, is 0.32 per eV per atom."]}, "run_times": {"this_calculation": ["revPBE single point, 4 runs (3 atoms): from 3 s (294 k-points, spin-polarised) to 3 s (1,089 k-points, spin-polarised, light settings) on 4 vCPUs (AMD EPYC), summing to 12 s.", "revPBE relaxation, 2 runs (3 atoms): 3 s (1,210 k-points, 4 steps) and 7 s (6,800 k-points, 5 steps) on 4 vCPUs (AMD EPYC).", "revPBE single point with band energies (3 atoms, 1,440 k-points, bands at 414 k-points): 3 s on 4 vCPUs (AMD EPYC).", "Together these used 1.7 vCPU-minutes."]}}